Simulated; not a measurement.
{"formula": "Mg2In2Se5", "space_group": "P-3m1", "property": "refractive index and optical absorption", "method": {"name": "r²SCAN+rVV10 by independent particles, moved to HSE06's gap, without excitons, local fields, phonons or spin–orbit coupling", "program": "dft", "known_error": "In our tests on 54 crystals with direct gaps over 1.2 eV, it missed the refractive index measured below the gap by 3% on average, while Abbe numbers were about a quarter too high, and absorption near the edge was often only half the measured."}, "notes": ["Local fields would lower the index and the absorption most for light polarised perpendicular to its layers. In our tests on four layered semiconductors, that index less the one within the layers was 0.2 to 0.6 too high, so a large birefringence may be half the real one, and a small one many times too small or of the wrong sign.", "The onsets share the error of HSE06's gap. In our tests on 150 semiconductors to which it gave 1 to 4 eV, HSE06 missed the measured gap by 0.3 eV on average, and was up to about 1 eV too narrow in ionic ones."], "caution": "Some of these results are doubtful; see the notes after them.", "values": {"refractive_index_at_long_wavelengths": 2.54, "electronic_permittivity": 6.45, "refractive_index_at_589_nm": 2.77, "refractive_index_at_589_nm_by_polarisation": {"across c": 2.63, "along c": 3.03}, "birefringence_at_long_wavelengths": 0.23, "birefringence_at_589_nm": 0.392, "abbe_number": null, "onset_of_direct_absorption_at_1_per_μm_eV": 1.84, "onset_above_band_gap_eV": 0.39, "onset_of_direct_absorption_at_10_per_μm_eV": 3.0, "direct_absorption_at_589_nm_per_μm": 2.2, "efficiency_of_an_ideal_solar_cell_0.5_μm_thick_by_direct_absorption_percent": 23.5}, "structure": {"cell": {"a": 4.021, "c": 16.431}, "sites": [["Mg", "2d", "1/3", "2/3", 0.0957], ["In", "2d", "1/3", "2/3", 0.6714], ["Se", "1a", 0, 0, 0], ["Se", "2d", "1/3", "2/3", 0.404], ["Se", "2d", "1/3", "2/3", 0.8233]], "relaxed_in": "r²SCAN+rVV10", "starting_structure": "a calculated one, made by putting other elements into a structure from the Materials Project or the Crystallography Open Database and relaxing it with the learned potential PET-OMat"}, "ground_state": {"method": "r²SCAN+rVV10", "program": "dft", "energy_above_hull_meV_per_atom": 11, "magnetic_order": "none"}, "notes_on_the_results": {"notes": ["Every transition is moved up by 0.39 eV, which makes the least direct gap 1.45 eV, as in HSE06. That is also its band gap.", "The transition across r²SCAN+rVV10's least direct gap, at Γ, is allowed: its Kane energy 2|p|²/m is 1.33 eV, as a mean over polarisations (2.0 across c and 0.00 along c). That is summed over the 2 transitions within about 0.03 eV of the lowest.", "Direct absorption that is under 1 per μm, but can still matter in a thick piece, begins at the least direct gap of 1.45 eV.", "Some polarisation reaches 1 per μm at 1.63 eV, and at 1.84 eV all of them do, a spread of 0.21 eV. By axis, it is first reached at 1.63 eV across c and 1.84 eV along c.", "Up to 8 eV, the mean ε₂, smoothed, has peaks of 4.3 at 3.5 eV, 11 at 5.1 eV and 11 at 6.5 eV.", "Light of 589 nm lies above the direct gap, so the index there is the real part of a complex one, which we haven't tested and which can change fast with the wavelength. The mean index rises by 0.1362 from 656 to 486 nm, for an Abbe number of 13.0, which doesn't count, since the crystal absorbs at or near those wavelengths.", "Sunlight (AM1.5G) offers 30.9 mA/cm² above the band gap of 1.45 eV, of which a film 500 nm thick on a mirror, with no reflection at its front, absorbs 22.4. With only the radiative loss of a perfect absorber with that gap, a film's efficiency would be 23.5%.", "Spin–orbit coupling, which is left out, narrows the least direct gap by 0.14 eV, and may move the onsets by as much.", "The remaining notes are on the crystal's structure and ground state.", "At its size, the gap in r²SCAN+rVV10 is typically 20 to 40% too narrow, by our tests, and can be under half the real one."]}, "run_times": {"this_property": ["HSE06 single point with band energies (9 atoms, 98 k-points, bands at 3 k-points): 38 s on 16 vCPUs (Intel Xeon).", "r²SCAN+rVV10 single point with independent-particle optics, 2 runs (9 atoms, 98 k-points): 19 s (1 k-point for the optics, 15 empty bands) and 4.9 min (43 empty bands) on 4 vCPUs (AMD EPYC).", "Together these used 31 vCPU-minutes."]}}